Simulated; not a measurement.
{"formula": "C12H14Cl2N2Sn", "space_group": "P2_1/c", "property": "Bader charges", "method": {"name": "r²SCAN+rVV10, with Bader's analysis of the density", "program": "our DFT code", "known_error": "In our tests on over 100 crystals, our DFT code's and VASP's mean charges of an element differed by 0.01 e in the median, and by about 0.3 e at most, in perchlorates, where our DFT code's match a calculation with all the electrons."}, "notes": ["Sites are numbered by element in the order of the structure's list, and are given only where an element's atoms differ by 0.05 e or more.", "A Bader charge is not an oxidation state: in a salt it's usually smaller, and in an alloy it also counts how the atoms share the space.", "Our own script averages the atoms' charges, and gives any maximum of the density on a bond between two like atoms of a non-metal or metalloid to those atoms.", "The values leave out spin–orbit coupling.", "The remaining notes are on the crystal's structure and ground state.", "The gap in r²SCAN+rVV10 is typically 20 to 30% too narrow, by our tests."], "structure": {"cell": {"a": 6.328, "b": 10.01, "c": 10.642, "beta": 97.48}, "sites": [["N", "4e", 0.1871, 0.2065, 0.9944], ["H", "4e", 0.0519, 0.2142, 0.6438], ["H", "4e", 0.1294, 0.5047, 0.7512], ["H", "4e", 0.2001, 0.6587, 0.6822], ["H", "4e", 0.2628, 0.0071, 0.6557], ["H", "4e", 0.3545, 0.5116, 0.6655], ["H", "4e", 0.3393, 0.1435, 0.8455], ["H", "4e", 0.4443, 0.6546, 0.1622], ["Sn", "2a", 0, 0, 0], ["C", "4e", 0.1678, 0.1966, 0.579], ["C", "4e", 0.1955, 0.5504, 0.6721], ["C", "4e", 0.2864, 0.0803, 0.5838], ["C", "4e", 0.3252, 0.2248, 0.911], ["C", "4e", 0.4335, 0.0607, 0.4981], ["C", "4e", 0.4487, 0.1616, 0.409], ["Cl", "4e", 0.2673, 0.6178, 0.373]], "relaxed_in": "r²SCAN+rVV10", "starting_structure": "a measured one from the Crystallography Open Database"}, "values": {"mean_charges_e": {"N": -1.37, "H": 0.08, "Sn": 1.9, "C": 0.1, "Cl": -0.72}, "charges_of_unlike_sites_e": {"H1": 0.11, "H2": 0.03, "H3": 0.04, "H4": 0.1, "H5": 0.06, "H6": 0.1, "H7": 0.1, "C1": 0.52, "C2": -0.43, "C3": -0.03, "C4": 0.54, "C5": 0.0, "C6": 0.0}, "mean_basin_volumes_Å3": {"N": 13.9, "H": 6.1, "Sn": 13.9, "C": 11.2, "Cl": 32.5}}, "ground_state": {"method": "r²SCAN+rVV10", "program": "our DFT code", "energy_above_hull_meV_per_atom": 188, "magnetic_order": "none"}, "notes_on_the_results": {"notes": ["The basins leave out 2% of the cell, where the density is under 0.001 electrons per bohr³."]}, "run_times": {"this_property": ["Our DFT code, r²SCAN+rVV10 single point with Bader charges (62 atoms, 60 k-points): 26 s on 16 vCPUs (AMD EPYC)."]}}